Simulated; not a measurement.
{"formula": "BaFe2AsP", "space_group": "I4mm", "property": "magnetic ground state among collinear orders", "method": {"name": "r²SCAN", "program": "dft", "known_error": "On metals of V to Ni other than oxides and halides in our tests, it told rightly whether a magnet has a net moment or is an antiferromagnet in 82 of 96, made strong magnets' net moments 14% too large on average, and gave moments to 13 of 22 that have no magnetic order. Its competing phases and elements may have used any of our builds. Put on one zero, their energies agreed within 0.13 meV per atom in nine of ten, but about one magnetic run in fifty ended in another state."}, "notes": ["The moments are spins alone, and a site's is that within a sphere whose radius is about 0.4 of its atom's shortest bond.", "r²SCAN puts the magnetic metals Cr, Fe and Co too low in energy beside many of their compounds, so one that has been made can seem unstable, most of all where that element is among its competing phases.", "Plain r²SCAN's moments in the antiferromagnetic metals that we tested were about right where the measured ones are large, but 1 to 2 μB too high where those are about 2 μB or less. Plain r²SCAN also gives moments, small or large, to many metals that have no magnetic order.", "In square sheets of Fe in tetrahedra, r²SCAN gives moments that are too large, and often a gap. Real crystals with such sheets are mostly metals, with smaller moments or, as in FeSe and LiFeAs, no magnetic order."], "caution": "Some of these results are doubtful; see the notes after them.", "structure": {"cell": {"a": 3.97, "c": 12.964}, "sites": [["Ba", "2a", 0, 0, 0], ["Fe", "4b", 0, 0.5, 0.2421], ["As", "2a", 0, 0, 0.3505], ["P", "2a", 0, 0, 0.6482]], "relaxed_in": "r²SCAN", "starting_structure": "a calculated one from the Open Quantum Materials Database"}, "values": {"magnetic_order": "antiferromagnetic", "kind_of_order_is_decided_in_this_method": true, "net_moment_μB_per_formula_unit": 0.0, "site_moments_μB": {"Fe": [2.75, -2.75]}, "list_of_orders": [{"order": "the ground state's order (spins opposed in half of the Fe–Fe pairs at 2.81 Å, all at 3.97 Å and all at 6.48 Å)", "energy_meV_per_magnetic_atom": -298}, {"order": "spins opposed in half of the Fe–Fe pairs at 2.81 Å, all at 3.97 Å and none at 6.48 Å", "energy_meV_per_magnetic_atom": -295}, {"order": "spins opposed in half of the Fe–Fe pairs at 2.81 Å, half at 3.97 Å and half at 6.48 Å", "energy_meV_per_magnetic_atom": -150}, {"order": "spins opposed in all of the Fe–Fe pairs at 2.81 Å, none at 3.97 Å and all at 6.48 Å", "energy_meV_per_magnetic_atom": -100}, {"order": "parallel spins", "energy_meV_per_magnetic_atom": 0}]}, "ground_state": {"method": "r²SCAN", "program": "dft", "energy_above_hull_meV_per_atom": 5}, "notes_on_the_results": {"notes": ["By their coarse meshes of k-points, the list's energies can be several meV off.", "Spins are opposed in half of the Fe–Fe pairs at 2.81 Å and in all at 3.97 Å.", "This is the lowest state found from 23 collinear starts. The list's distances and energies, per Fe, are from rougher runs with fewer k-points, on one structure close to the final one. With the two compared states relaxed and with the full k-points, this state lies 299 meV per Fe below parallel spins. The list leaves out further states, from −98 up.", "In its magnetic order, a distortion strains the crystal by up to 2.1%, which is averaged out in the structure that is given."]}}